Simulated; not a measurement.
{"material": "amorphous SiO₂/largely crystalline HfO₂ with an oxide layer of 75% Sc and 25% In", "family": "dipole layers between amorphous silica and largely crystalline hafnia", "design": {"dopant": "Sc", "codopant": "In", "share": 25}, "added_cations_1e14_per_cm2": {"In": 1.81, "Sc": 5.44}, "method": "Learned potentials made this structure. NEP89 quenched the two films, and PET-MAD relaxed them, and then, with every mass set to 25 u, melted the middle of the stack at 5000 K, held it at 3200 K for 4.5 ps, cooled it to 1400 K in 9 ps and then to 100 K, and relaxed it. r²SCAN at 500 eV (PAW, Γ point, dipole correction) then relaxed it for up to 12 steps, towards 0.12 eV/Å. Atoms tagged 0 stayed where the potentials put them, and those tagged 2 moved as one body. The undoped stacks' and crystalline oxides' values were calculated beforehand in the DFT code, with the same PAW files. A threshold shift is the vacuum step of a blank, which is the same stack with a layer of HfO₂, less this stack's.", "check_against_measurements": "This method missed its check: for six elements, differences between mean shifts were 0.32 V off, where 0.25 was allowed and predicting no change gives 0.44. That supports a large change's direction, and not its size. The other quantities are unchecked. No measured shift was compared for In. Measured with Sc alone, in other stacks: −0.05 V for a whole film of its oxide, with fixed charge taken out (Adachi et al., ECS Transactions 11(4), 157, 2007).", "limits": "There is no silicon channel, gate metal or fixed charge, and the layer was put at the interface by hand. The potentials have no explicit long-range electrostatics. PET-MAD's energies favour large dipoles more than r²SCAN's do, so it probably exaggerates differences between layers. The slab's free faces can set its gap. The melt's height is fixed by an assumed volume for each oxide, which the added thickness mostly repeats.", "note": "This is one small glass. Its step scatters from glass to glass by 0.6 to 1.2 V, depending on the layer, so only the mean of many is a prediction. A state's shares are as the DFT code divides it among the atoms, and another division would give other shares.", "zero_of_the_shifts": "The blank only adds HfO₂ to HfO₂, which should shift nothing, yet its vacuum step lies 0.26 ± 0.05 V from that of the stack with no layer, for an unknown cause. So the zero of these shifts is unsure by about that much, and those from the blank were mostly more negative than the measured ones. This layer's mean shift is negative from the blank and positive from the stack with no layer, so the calculation doesn't show which way it moves a threshold.", "threshold_shift_of_all_cells_V": {"mean": -0.006, "standard_error": 0.071, "cells": 124, "mean_from_the_stack_with_no_layer": 0.261}, "r2SCAN": {"vacuum_step_hafnia_less_silica_eV": -1.217, "slab_gap_eV": 4.408, "highest_filled_state_shares": {"O": 0.92, "Si": 0.01, "Hf": 0.02, "Sc": 0.02, "In": 0.03}, "lowest_empty_state_shares": {"O": 0.45, "Si": 0.0, "Hf": 0.39, "Sc": 0.06, "In": 0.1}, "threshold_shift_V": 0.483, "largest_force_left_eV_per_angstrom": 0.2, "dopants": {"In": {"effective_coordination_number": 4.97, "oxygen_bond_angstrom": 2.123, "share_of_its_oxygens_on_Si": 0.27, "share_of_its_oxygens_on_Hf": 0.73}, "Sc": {"effective_coordination_number": 4.62, "oxygen_bond_angstrom": 2.058, "share_of_its_oxygens_on_Si": 0.36, "share_of_its_oxygens_on_Hf": 0.55}}, "Si_O_Si_bridges": 44, "oxygens_on_one_Si": 8, "O_O_bonds": 0}, "structure_from_the_learned_potentials": {"cell_angstrom": [10.5, 10.5, 29.0], "elements": "O O Si O O O O O O O Si O O O Si Si O O Si Si O O Si Si O O Si O Si Si O Si Si Si Si Si O Si Si O Si O Si O O O O O Si O O O O O O Si O O O O O O O Si O O Si O O O O O O Hf Hf Hf O O O Hf O O O O O Hf O O O Hf Hf Hf O O O Hf O O O O O Hf O O O O O O O Hf O O O O Hf O Hf O O Hf Hf O O O Hf O O O O O Hf O Hf Hf Hf Hf O Hf O O O Hf O Hf O Sc O O Sc Sc O O In O O O O Sc Sc Sc In O O O", "tags": "10100010110100101111011010000011100011111111101011110000100000100001011122112221211122111112122221211212212122121111121221112222222111121112222111111111111111111111", "positions_angstrom": [[8.537, 8.87, 10.222], [10.096, 2.97, 6.258], [1.127, 9.697, 11.453], [10.276, 7.886, 8.381], [8.275, 9.634, 7.738], [0.673, 5.413, 7.5], [8.294, 5.21, 10.453], [6.567, 9.819, 5.593], [1.254, 6.36, 9.934], [2.102, 0.115, 12.315], [7.968, 6.648, 6.607], [7.456, 6.651, 16.462], [10.433, 0.871, 7.802], [6.603, 4.826, 8.599], [3.646, 4.627, 14.932], [10.237, 1.318, 6.248], [4.26, 4.404, 13.395], [6.276, 0.418, 14.921], [7.766, 2.015, 12.177], [2.011, 6.717, 11.331], [8.426, 7.992, 5.751], [3.747, 1.771, 11.288], [5.785, 4.178, 12.829], [3.906, 7.888, 8.157], [3.624, 6.737, 11.314], [9.047, 0.356, 5.623], [1.273, 0.52, 8.633], [5.052, 3.951, 6.777], [8.095, 9.594, 6.125], [8.754, 8.41, 8.69], [5.847, 4.605, 11.263], [4.821, 7.754, 10.883], [3.198, 2.517, 9.957], [2.573, 0.771, 6.094], [4.541, 2.48, 7.228], [5.128, 10.182, 6.258], [1.435, 8.151, 11.816], [2.804, 1.546, 12.612], [8.656, 9.529, 11.696], [8.129, 8.559, 12.882], [6.703, 5.421, 10.147], [5.165, 8.822, 12.006], [1.468, 4.018, 11.642], [2.616, 3.95, 10.464], [1.603, 5.494, 12.328], [2.347, 10.496, 7.529], [6.306, 2.592, 12.72], [4.578, 6.407, 8.008], [9.15, 3.837, 10.21], [10.466, 3.888, 11.106], [6.152, 6.934, 10.38], [8.206, 2.599, 10.715], [7.896, 7.128, 8.176], [5.435, 1.147, 6.94], [3.135, 2.264, 6.432], [9.962, 4.317, 7.22], [7.618, 0.344, 11.944], [4.354, 2.448, 8.835], [2.32, 7.533, 7.918], [6.473, 6.124, 6.25], [8.878, 5.3, 6.497], [1.109, 0.936, 5.413], [4.181, 8.53, 9.601], [0.96, 6.769, 8.393], [9.624, 3.639, 8.667], [4.681, 8.892, 7.143], [5.628, 5.337, 7.4], [1.852, 1.841, 9.344], [3.78, 10.468, 5.334], [10.134, 10.053, 11.961], [1.696, 2.757, 12.631], [1.124, 9.938, 9.836], [5.971, 5.502, 21.655], [7.226, 2.0, 23.237], [8.962, 3.689, 17.808], [6.016, 1.874, 19.481], [8.694, 5.504, 21.842], [5.972, 2.001, 21.655], [5.934, 0.251, 23.612], [3.351, 7.157, 17.442], [5.932, 7.257, 23.611], [10.054, 0.182, 20.026], [9.953, 9.064, 18.063], [2.031, 3.809, 19.474], [0.679, 3.753, 23.603], [9.81, 7.252, 22.13], [2.178, 6.814, 19.014], [7.797, 5.149, 18.644], [7.768, 2.19, 18.548], [3.469, 0.197, 18.15], [5.886, 9.455, 16.256], [7.228, 8.999, 23.237], [5.191, 1.365, 17.711], [3.446, 2.003, 21.851], [5.974, 8.998, 21.653], [9.808, 3.752, 22.129], [0.68, 0.252, 23.604], [4.914, 7.308, 20.125], [8.696, 9.002, 21.843], [10.125, 3.628, 16.002], [4.887, 5.817, 17.97], [4.558, 7.255, 22.141], [0.619, 0.375, 15.516], [8.375, 7.251, 23.66], [3.12, 3.753, 23.663], [4.797, 8.675, 17.902], [5.932, 3.755, 23.612], [5.324, 3.738, 19.922], [8.373, 3.752, 23.655], [1.971, 9.001, 23.237], [9.988, 3.718, 19.87], [0.678, 7.252, 23.604], [4.705, 0.207, 19.934], [3.997, 10.284, 16.143], [6.084, 8.962, 19.554], [2.08, 4.311, 15.202], [1.074, 2.074, 19.471], [0.722, 5.496, 21.647], [10.169, 7.237, 19.95], [1.972, 5.5, 23.235], [7.227, 5.502, 23.236], [7.377, 9.544, 17.598], [2.039, 0.251, 19.715], [6.307, 8.266, 14.769], [9.809, 0.253, 22.131], [3.444, 9.005, 21.851], [3.119, 0.253, 23.666], [3.444, 5.504, 21.849], [0.718, 2.0, 21.649], [8.375, 0.251, 23.658], [4.56, 0.253, 22.142], [7.282, 0.148, 19.906], [8.789, 7.142, 17.905], [8.726, 0.335, 18.528], [0.891, 8.984, 19.507], [4.56, 3.755, 22.14], [7.569, 3.727, 16.308], [6.068, 5.654, 19.562], [4.12, 6.075, 15.57], [0.721, 8.998, 21.649], [8.692, 2.002, 21.843], [1.973, 2.002, 23.235], [3.118, 7.253, 23.664], [0.85, 5.392, 19.561], [3.542, 1.543, 14.011], [8.575, 3.868, 14.556], [4.608, 3.598, 15.801], [9.492, 5.627, 14.289], [1.049, 2.118, 16.105], [4.761, 1.6, 15.531], [2.187, 9.064, 17.832], [1.795, 7.144, 16.093], [0.766, 8.991, 16.116], [8.818, 2.375, 13.314], [7.389, 7.484, 19.359], [10.235, 5.584, 17.74], [10.202, 1.852, 17.913], [0.485, 5.6, 15.635], [6.346, 9.613, 13.281], [8.188, 7.161, 14.592], [6.022, 5.142, 16.28], [2.317, 1.77, 17.639], [6.808, 4.944, 13.871], [9.614, 7.708, 15.894]]}, "structure_after_r2SCAN": {"cell_angstrom": [10.5, 10.5, 29.0], "elements": "O O Si O O O O O O O Si O O O Si Si O O Si Si O O Si Si O O Si O Si Si O Si Si Si Si Si O Si Si O Si O Si O O O O O Si O O O O O O Si O O O O O O O Si O O Si O O O O O O Hf Hf Hf O O O Hf O O O O O Hf O O O Hf Hf Hf O O O Hf O O O O O Hf O O O O O O O Hf O O O O Hf O Hf O O Hf Hf O O O Hf O O O O O Hf O Hf Hf Hf Hf O Hf O O O Hf O Hf O Sc O O Sc Sc O O In O O O O Sc Sc Sc In O O O", "tags": "10100010110100101111011010000011100011111111101011110000100000100001011122112221211122111112122221211212212122121111121221112222222111121112222111111111111111111111", "positions_angstrom": [[8.563, 8.769, 10.22], [10.096, 2.97, 6.258], [1.17, 9.645, 11.399], [10.276, 7.886, 8.381], [8.275, 9.634, 7.738], [0.673, 5.413, 7.5], [8.299, 5.136, 10.476], [6.567, 9.819, 5.593], [1.226, 6.318, 9.927], [2.16, 0.056, 12.241], [7.968, 6.648, 6.607], [7.876, 6.267, 16.275], [10.433, 0.871, 7.802], [6.603, 4.826, 8.599], [3.913, 4.276, 14.845], [10.237, 1.318, 6.248], [4.381, 4.056, 13.28], [6.257, 0.195, 14.718], [7.819, 1.779, 12.036], [2.002, 6.654, 11.312], [8.426, 7.992, 5.751], [3.76, 1.786, 11.356], [5.903, 3.89, 12.718], [3.906, 7.888, 8.157], [3.61, 6.622, 11.245], [9.047, 0.356, 5.623], [1.273, 0.52, 8.633], [5.052, 3.951, 6.777], [8.095, 9.594, 6.125], [8.754, 8.41, 8.69], [5.888, 4.448, 11.198], [4.806, 7.656, 10.879], [3.222, 2.491, 9.987], [2.573, 0.771, 6.094], [4.541, 2.48, 7.228], [5.128, 10.182, 6.258], [1.463, 8.103, 11.793], [2.758, 1.502, 12.632], [8.753, 9.407, 11.675], [8.32, 8.379, 12.831], [6.718, 5.354, 10.15], [5.112, 8.667, 12.06], [1.457, 3.976, 11.629], [2.613, 3.922, 10.468], [1.597, 5.445, 12.333], [2.347, 10.496, 7.529], [6.359, 2.318, 12.531], [4.578, 6.407, 8.008], [9.149, 3.768, 10.202], [10.454, 3.839, 11.11], [6.157, 6.852, 10.418], [8.255, 2.463, 10.615], [7.896, 7.128, 8.176], [5.435, 1.147, 6.94], [3.135, 2.264, 6.432], [9.962, 4.317, 7.22], [7.631, 0.127, 11.836], [4.354, 2.448, 8.835], [2.32, 7.533, 7.918], [6.473, 6.124, 6.25], [8.878, 5.3, 6.497], [1.109, 0.936, 5.413], [4.207, 8.494, 9.613], [0.96, 6.769, 8.393], [9.624, 3.639, 8.667], [4.681, 8.892, 7.143], [5.628, 5.337, 7.4], [1.872, 1.804, 9.389], [3.78, 10.468, 5.334], [10.189, 10.035, 11.904], [1.648, 2.705, 12.613], [1.142, 9.886, 9.789], [6.435, 5.067, 21.466], [7.69, 1.565, 23.048], [9.358, 3.268, 17.579], [6.399, 1.436, 19.282], [9.158, 5.069, 21.653], [6.436, 1.566, 21.466], [6.398, -0.184, 23.422], [3.8, 6.735, 17.168], [6.396, 6.822, 23.422], [10.438, -0.181, 19.838], [10.257, 8.682, 17.906], [2.474, 3.298, 19.337], [1.143, 3.318, 23.414], [10.274, 6.817, 21.941], [2.784, 5.972, 18.608], [8.278, 4.768, 18.488], [8.107, 1.798, 18.317], [3.79, -0.301, 18.041], [6.154, 9.272, 16.165], [7.692, 8.564, 23.048], [5.551, 0.81, 17.491], [3.91, 1.568, 21.662], [6.438, 8.562, 21.464], [10.272, 3.317, 21.94], [1.144, -0.183, 23.415], [5.364, 6.879, 19.931], [9.16, 8.566, 21.654], [10.448, 3.21, 15.744], [5.43, 5.468, 17.715], [5.022, 6.82, 21.952], [0.825, -0.043, 15.356], [8.839, 6.815, 23.471], [3.584, 3.317, 23.474], [5.164, 8.325, 17.76], [6.396, 3.32, 23.423], [5.756, 3.309, 19.713], [8.837, 3.317, 23.466], [2.435, 8.566, 23.047], [10.424, 3.264, 19.672], [1.142, 6.817, 23.415], [5.114, -0.22, 19.77], [4.128, 9.792, 15.999], [6.509, 8.544, 19.368], [2.367, 4.02, 15.167], [1.442, 1.666, 19.272], [1.186, 5.061, 21.458], [10.716, 6.807, 19.742], [2.436, 5.065, 23.046], [7.691, 5.067, 23.047], [7.713, 9.238, 17.403], [2.419, -0.129, 19.564], [6.623, 8.03, 14.744], [10.273, -0.182, 21.942], [3.908, 8.57, 21.662], [3.584, -0.182, 23.477], [3.908, 5.069, 21.66], [1.183, 1.565, 21.46], [8.839, -0.184, 23.469], [5.024, -0.182, 21.953], [7.696, -0.242, 19.736], [9.203, 6.686, 17.721], [9.092, -0.04, 18.317], [1.159, 8.675, 19.367], [5.024, 3.32, 21.95], [7.918, 3.366, 16.151], [6.507, 5.23, 19.349], [4.474, 5.724, 15.377], [1.185, 8.562, 21.46], [9.156, 1.566, 21.653], [2.437, 1.567, 23.046], [3.582, 6.817, 23.475], [1.31, 4.921, 19.346], [3.23, 1.438, 14.168], [8.882, 3.534, 14.398], [4.894, 3.241, 15.672], [9.724, 5.32, 14.132], [1.423, 1.701, 15.793], [4.72, 1.24, 15.514], [2.52, 8.528, 17.822], [2.191, 6.808, 15.847], [1.203, 8.624, 15.979], [8.914, 2.044, 13.148], [7.838, 7.102, 19.168], [10.654, 5.137, 17.528], [10.571, 1.451, 17.707], [0.793, 5.302, 15.446], [6.464, 9.329, 13.225], [8.568, 6.938, 14.483], [6.407, 4.785, 15.986], [2.728, 1.291, 17.34], [6.971, 4.571, 13.765], [10.063, 7.311, 15.75]]}, "run_times": ["melt and quench of 2 cells with the learned potential PET-MAD, 64 runs (164 atoms): 2,433 to 5,319 s each on 4 vCPUs (AMD EPYC, Intel Xeon).", "r²SCAN relaxation, 126 runs (164 atoms): 102 to 1,076 s each on 16 vCPUs (AMD EPYC, Intel Xeon).", "HSE06 single point, 4 runs (164 atoms): 652 to 1,494 s each on 16 vCPUs (AMD EPYC, Intel Xeon)."]}